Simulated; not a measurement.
{"material": "La₂Sn₅ on Cd₂SeTe(001)", "family": "metallic compounds on III–V and II–VI semiconductors", "design": {"semiconductor": "Cd2SeTe", "face": "(001)", "contact": "La2Sn5"}, "method": "Our DFT code. The contact is strained by up to 7% to fit the semiconductor's face, in up to eight orientations. For each, the learned potential PET-MAD searches where the two crystals end and how their outer atoms lie. Cells are ranked by its interface energy plus its energy for straining 1 nm of the contact. The lowest four, of those within 0.4 J/m² of the lowest, are relaxed in r²SCAN with PAW at 480 eV. Each alternates semiconductor and contact, with no vacuum and two interfaces, which are searched separately. Unless the face is polar, its barrier is the mean of the two. The electrostatic potential in the semiconductor's middle places the bulk's HSE06 band edges against r²SCAN's Fermi level, and the result is the mean over the cells. A cell's k-mesh is shifted to leave out the zone's centre and its other high-symmetry points, so that r²SCAN's narrow gap holds the Fermi level back less. VASP supplied the edges' small steps from the k-mesh to the true extrema, and the valence edge's rise by spin–orbit coupling.", "check_against_measurements": {"summary": "This method failed its comparison with measurements on such contacts. Against 47 published barriers of cleanly laid contacts on III–V crystals, nearly all pure metals and two on an antimony-covered face, it was 0.30 eV off (root mean square), and 0.19 eV too low on average. The difference between two contacts on one crystal was 0.22 eV off, which is worse than the 0.17 eV of predicting none, though the difference between two semiconductors under one metal did beat that. These compounds, the ordered alloys and interface energies are unchecked. So these values are this method's, and aren't known to be a real contact's.", "properties": {}}, "no_result": "1 of its 1 searches gave no sound cell, as atoms overlapped or sank too deep into the semiconductor, no metal was left, or their runs were lost.", "run_times": ["structure search with the learned potential PET-MAD (81 atoms): 438 s on 16 vCPUs (Intel Xeon)."]}